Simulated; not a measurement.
{"step": "Ti(CH3CH(CH3)O)* → Ti(CH3C(CH3)O)* + H*", "face": "TiN(100)", "about": "Part of a network of reactions for the thermal atomic layer deposition of TiN on itself. The slab was cut from the crystal at rev-vdW-DF2's lattice (a = 4.230 Å), and is 6.4 Å thick, with its lowest 50% of atoms held and N and Ti outermost. In rev-vdW-DF2 it had the lowest surface energy of 6 endings with the film's own formula, of 6 low-index faces that aren't polar, each in its smallest cell. In rev-vdW-DF2's tests of this slab with Cl, CO and an adatom, a finer k-mesh than the energies' moved an energy of adsorption by up to 0.03 eV (1.4%), a wider cell (where the site was the same) by 0.010 eV (0.5%), and more held layers by 0.12 eV (6.2%), where the percentages are of those energies' mean size. Its low work function can bring the program's warning of density in the vacuum, but 7.5 Å more vacuum moved the energies of NH₃, NH₂ and Br by under 0.001 eV (0.1% of their binding). Vibrations are taken on a rigid slab, so by the reduced mass the stretch of a bond to one of its N, other than H's, can be a quarter or more too low.", "method": "Plane-wave PAW DFT in our DFT code. rev-vdW-DF2 made the structures and vibrations, from starts that learned potentials proposed, and r²SCAN+rVV10, optB88-vdW and RPBE are single points on those structures. optB88-vdW is close kin to rev-vdW-DF2, so their agreement shows little, and RPBE has no dispersion, so it binds large fragments too weakly. A star marks what is adsorbed. Each fragment is alone in its cell on a clean face, where a film that grows is crowded and rough. Energies are electronic, with no zero-point energy unless they say so. The slab is Ti48N48, with its lowest 48 atoms held, in a cell of 1.07 nm² by 25 Å, with a dipole correction. Its k-mesh is 2×2 shifted for structures and 3×3 for energies, which are extrapolated from a Gaussian smearing of 0.2 eV. Each energy had a search for lower electronic states. rev-vdW-DF2's also tested for a magnet, and the other methods have spin only where it found one. Wavenumbers are with the slab held still, so by the reduced mass the stretch of a bond to one of its atoms is too low, by up to about half where that atom is much the lighter. Reactants and products are each at their lowest found, and apart, from runs that aren't among those timed here. Atoms count as bonded within 1.22 times the sum of their covalent radii plus 0.1 Å, and hollows of different stacking aren't told apart.", "search": "The learned potential PET-MAD began 18 scans and 40 guesses with the bonds half made, and refined the lowest, which it also tried at 24 other places. Another learned potential climbed from 32 copies of the lowest tops. DFT tried 2 of the lowest paths, and a lower one may exist. Moves between sites and conformers are taken to be faster than the step. One calculator jumped between all these structures, which is the likely cause of any warning on its trajectory's energy.", "known_errors": ["Against 15 barriers of small molecules on Ru, Rh, Ir and NiAl, derived from measurements (three are those of functionals that match molecular beams, one of them RPBE), the mean absolute error was 0.41 eV (46% of the mean size) in rev-vdW-DF2, 0.50 (55%) in r²SCAN+rVV10, 0.35 (39%) in optB88-vdW and 0.16 (18%) in RPBE. On average rev-vdW-DF2 put the 7 from the gas 0.56 eV (77%) too low, the 5 splittings on the surface 0.29 eV (31%) too low and the 3 recombinations 0.28 eV (22%) too high. In rev-vdW-DF2, 29 differences between them of over 0.2 eV (0.87 on average) were 58% off, and 86% had the right sign. So rev-vdW-DF2 missed our pass mark (0.2 eV and 25%, with differences under 50% off and 85% right in sign). RPBE met it. Trends between faces are barely tested. No measured case had a halogen, a precursor or a large ligand, or was on Mo or a silicide.", "In all 26 whole reactions that were checked against tabulated enthalpies (of metal halides, carbonyls and RuO₄), all four methods put the way from the gaseous precursor to the film too far uphill, by a mean 1.6 to 1.9 eV a molecule (47% to 57% of the mean size). Their spread doesn't show this error, and how it's shared among the steps is unknown.", "A random 162 steps were searched again on PET-MAD alone, about three times as hard and from another seed. In rev-vdW-DF2 its top was over 0.1 eV lower (about 14% of a typical barrier) in 24, and that much higher in 11. Only 10 of the lower ones were converged saddles that lead to the products, and those were at most 0.5 eV lower.", "As a test of the program alone, VASP made r²SCAN+rVV10 single points on the same structures for 1099 steps of smaller fragments without spin. Its barriers differed from our DFT code's by a mean 0.004 eV (0.6% of their mean size), and by at most 0.03."], "outcome": "The top is a saddle that was converged on DFT's forces, with a negative curvature along its mode. DFT relaxations from its two sides gave the structures before and after it. Those could stop at 0.05 eV/Å, so either may be a shelf and no true minimum.", "top_above_the_reactants_eV": {"rev-vdW-DF2": 0.67, "r²SCAN+rVV10": 0.75, "optB88-vdW": 0.76, "RPBE": 0.77, "range": "0.10 eV, 14% of their mean size (0.09 eV without RPBE)"}, "reaction_energy_eV": {"rev-vdW-DF2": 0.93, "r²SCAN+rVV10": 0.97, "optB88-vdW": 0.9, "RPBE": 0.89, "range": "0.08 eV, 9% of their mean size (0.07 eV without RPBE)", "signs": "agree"}, "rates": {"about": "By transition-state theory, at kT/h over the highest in free energy of the top and the two sides, with no tunnelling, diffusion or count of equivalent paths. Where two fragments meet, a constant is per site, and is to be multiplied by both coverages. The adsorbate's atoms vibrate harmonically on a rigid slab, with imaginary modes and those under 50 cm⁻¹ raised to that, which understates the entropy of what is loosely bound.", "°C": [200, 300, 400], "forward": {"rev-vdW-DF2_zero_point_change_to_the_top_eV": -0.17, "rev-vdW-DF2_prefactor_over_the_top_at_300_°C_per_s": "1.6e+12", "log10_rate_constant_per_s": {"rev-vdW-DF2": [5.1, 6.6, 7.7], "r²SCAN+rVV10": [4.7, 6.3, 7.4], "optB88-vdW": [5.4, 6.9, 7.9], "RPBE": [5.6, 6.9, 7.8], "range": [0.9, 0.6, 0.5], "range_without_RPBE": [0.7, 0.6, 0.5]}}, "backward": {"rev-vdW-DF2_zero_point_change_to_the_top_eV": 0.02, "rev-vdW-DF2_prefactor_over_the_top_at_300_°C_per_s": "1.5e+12", "log10_rate_constant_per_s": {"rev-vdW-DF2": [13.0, 13.1, 13.1], "r²SCAN+rVV10": [13.0, 13.1, 13.1], "optB88-vdW": [13.0, 13.1, 13.1], "RPBE": [13.0, 13.0, 12.9], "range": [0.0, 0.1, 0.2], "range_without_RPBE": [0.0, 0.0, 0.0]}}}, "in_rev-vdW-DF2": {"apart": {"Ti(CH3CH(CH3)O)*": "Ti to 1 N and 4 Ti; O to 1 Ti", "Ti(CH3C(CH3)O)*": "Ti to 1 N and 4 Ti; O to 1 Ti", "H*": "H to 1 Ti"}, "along_the_path": {"before": {"eV_against_the_top_on_the_structures_mesh": -0.65, "parting_C6–H7_Å": 1.11, "bonded": "Ti to 1 N and 4 Ti; O to 1 Ti"}, "top": {"eV_against_the_top_on_the_structures_mesh": 0.0, "parting_C6–H7_Å": 1.55, "bonded": "Ti to 1 N and 4 Ti; O to 1 Ti"}, "after": {"eV_against_the_top_on_the_structures_mesh": -0.7, "parting_C6–H7_Å": 2.73, "bonded": "Ti to 1 N and 4 Ti; H to 1 Ti; O to 1 Ti"}}, "at_the_top": {"bonds_to_the_slab_Å": {"Ti1–N(s)": [1.92], "Ti1–Ti(s)": [2.77, 2.87, 3.02, 3.16], "O12–Ti(s)": [2.15]}, "own_bonds_Å": {"Ti1–C6": 2.13, "C2–C6": 1.51, "Ti1–H7": 1.77, "Ti1–C8": 2.62, "C6–C8": 1.51, "Ti1–O12": 2.0, "C6–O12": 1.4}, "bader_charge_e": 0.08, "bader_charges_e": {"Ti1": 1.1, "C2": 0.03, "C6": 0.38, "C8": -0.02, "O12": -1.13}, "work_function_eV": {"clean": 3.17, "with_it": 2.84}, "d_band_centre_of_the_bonded_atoms_when_clean_eV": 0.79, "moment_of_the_cell_μB": 0.69, "largest_move_of_a_slab_atom_Å": 0.16, "wavenumbers_cm-1": "925i 74 87 97 141 145 205 217 271 291 326 362 454 470 516 765 857 908 961 973 1066 1162 1219 1339 1369 1375 1420 1439 1474 1688 2650 2920 2943 2981 3004 3019", "structure_Å": "Ti1 0.00 0.00 1.89; C2 -1.31 -2.94 3.27; H3 -0.74 -3.76 3.74; H4 -1.72 -3.31 2.31; H5 -2.16 -2.69 3.93; C6 -0.43 -1.74 3.05; H7 -1.47 -0.92 2.26; C8 0.05 -1.03 4.30; H9 -0.77 -0.85 5.00; H10 0.53 -0.03 4.07; H11 0.86 -1.60 4.80; O12 0.62 -1.88 2.14; Ti(s) 0.65 -2.04 -0.01; Ti(s) -0.19 2.26 -0.10; Ti(s) 2.38 0.54 -0.12; Ti(s) -1.93 -0.35 -0.06; N(s) 0.22 0.12 -0.01"}}, "notes": ["In rev-vdW-DF2, r²SCAN+rVV10, optB88-vdW, RPBE the top lies below the reactants or the products, so the barrier is only the rise to the higher of those."], "run_times": ["a search for a fragment's poses with the learned potential PET-MAD (108 atoms): 601 s on 16 vCPUs (AMD EPYC).", "a search for a step's saddles with the learned potential PET-MAD (108 atoms): 1,571 s on 16 vCPUs (AMD EPYC).", "rev-vdW-DF2 search for a saddle and its ends in our DFT code, with the learned potential PET-MAD choosing the steps (108 atoms): 2,712 s on 16 vCPUs (Intel Xeon).", "rev-vdW-DF2 relaxation of a slab in our DFT code (96 atoms): 72 s on 16 vCPUs (Intel Xeon).", "rev-vdW-DF2 single point on a slab in our DFT code, with a search for lower electronic states, 2 runs (96 atoms): 53 to 339 s each on 16 vCPUs (AMD EPYC, Intel Xeon).", "r²SCAN+rVV10 single point on a slab in our DFT code, with a search for lower electronic states (96 atoms): 141 s on 16 vCPUs (AMD EPYC).", "optB88-vdW single point on a slab in our DFT code, with a search for lower electronic states (96 atoms): 53 s on 16 vCPUs (AMD EPYC).", "RPBE single point on a slab in our DFT code, with a search for lower electronic states (96 atoms): 125 s on 16 vCPUs (Intel Xeon).", "searches for saddles and their ends with a learned potential, and not DFT (108 atoms): 26 s on one shared H100.", "rev-vdW-DF2 single point on a slab in our DFT code, with a search for lower electronic states (108 atoms): 670 s on 32 vCPUs (Intel Xeon).", "r²SCAN+rVV10 single point on a slab in our DFT code, with a search for lower electronic states (108 atoms): 695 s on 32 vCPUs (Intel Xeon).", "optB88-vdW single point on a slab in our DFT code, with a search for lower electronic states (108 atoms): 855 s on 32 vCPUs (Intel Xeon).", "RPBE single point on a slab in our DFT code, with a search for lower electronic states (108 atoms): 609 s on 32 vCPUs (Intel Xeon).", "rev-vdW-DF2 force constants of an adsorbate by finite differences in our DFT code, 2 runs (108 atoms): 1,604 to 2,934 s each on 16 vCPUs (Intel Xeon)."]}